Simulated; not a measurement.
{"formula": "CaMgBi2", "space_group": "I4/mmm", "property": "plasma frequency and Fermi velocity", "method": {"name": "r²SCAN+rVV10", "program": "The DFT code and BoltzTraP2 26.3.1", "known_error": "In our tests on 28 metals, its plasma frequencies missed the measured ones by 13% in the median and were mostly too high, most of all in the magnets Fe and FeSn, at 1.7 and 2.6 times the measured."}, "notes": ["BoltzTraP2 interpolated the bands from 13107 irreducible k-points. The sums over the Fermi surface are at 300 K, without spin–orbit coupling. The plasma frequency is Drude's, unscreened. All electrons are taken to have one mean free path λ, which isn't calculated. Correlations that make electrons heavier are left out."], "values": {"plasma_frequency_eV": 4.24, "rms_fermi_velocity_1e5_m_per_s": 8.73, "resistivity_times_mean_free_path_1e-16_ohm_m2": 35.1, "lowest_plasma_frequency_eV": 0.54, "highest_plasma_frequency_eV": 5.18, "resistivity_times_mean_free_path_along_best_axis_1e-16_ohm_m2": 24.3, "resistivity_times_mean_free_path_along_worst_axis_1e-16_ohm_m2": 291}, "structure": {"cell": {"a": 4.533, "c": 22.905}, "sites": [["Ca", "4e", 0, 0, 0.1098], ["Mg", "4d", 0, 0.5, 0.25], ["Bi", "4c", 0, 0.5, 0], ["Bi", "4e", 0, 0, 0.3337]], "relaxed_in": "r²SCAN+rVV10", "starting_structure": "a calculated one from the Alexandria database"}, "ground_state": {"method": "r²SCAN+rVV10", "program": "dft", "energy_above_hull_meV_per_atom": 37, "magnetic_order": "none"}, "notes_on_the_results": {"notes": ["The plasma frequency is 5.18 eV in the ab plane and 0.54 along c, with a root mean square of 4.24. On their own k-mesh, these sums have 0.27 states per eV and atom at the Fermi level.", "The resistivity times λ is 24.3 × 10⁻¹⁶ Ω m² in the ab plane and 291 along c, with a harmonic mean of 35.1."]}, "run_times": {"this_property": ["r²SCAN+rVV10 single point with band energies (8 atoms, 243 k-points, bands at 45 k-points): 25 s on 4 vCPUs (Intel Xeon).", "r²SCAN+rVV10 single point with band energies, 17 runs (8 atoms, 243 k-points): from 6 s (bands at 244 k-points) to 92 s (bands at 2,621 k-points) on 16 vCPUs, summing to 6.8 min.", "BoltzTraP2, band interpolation and Boltzmann transport, 5 runs (8 atoms, 4 bands): from 6 s (45 irreducible k-points) to 21 s (1,624 irreducible k-points) on 4 vCPUs (AMD EPYC), summing to 51 s.", "BoltzTraP2, band interpolation and Boltzmann transport, 2 runs (8 atoms, 4 bands): 99 s (4,645 irreducible k-points) and 15 min (13,107 irreducible k-points) on 32 vCPUs (Intel Xeon).", "Together these used 11 vCPU-hours."]}}